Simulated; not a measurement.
{"formula": "HfZrO4", "space_group": "P2_1", "property": "a dopant's or impurity's charge states, levels and formation energy", "of": {"defect": "interstitial Ar"}, "series": ["Guests between the atoms in HfZrO4 (P2_1)", "Ar between the atoms in different crystals"], "results": {"r²SCAN": {"method": {"name": "r²SCAN supercell at one k-point, searched from several starting structures in PBEsol, corrected for its size, and set against HSE06's band edges, with the energies of the states that are stable or nearly so from a larger supercell of 192 atoms", "program": "VASP 6.6.1 for the supercells and the alignment of the band edges, and our DFT code for the host's permittivities, gap in HSE06 and competing phases, with our own scripts for the search, the relaxations and the size correction", "known_error": "As it's run here, against 10 measured levels of interstitials (all in Si or Ge), this method was 0.08 eV off on average, or 7% of the gap (18% at worst), where guessing mid-gap is 27% off. Any that it didn't find in the gap (2) count as at its edge. That passed our mark. The tests of the method as it's run here weren't blind: the calculation, and our rules for which values count, were refined after results on those cases had been seen, though nothing was fitted to them. Formation energies were checked only for 8 interstitial 3d metals in Si, and were 0.43 eV (16%) from measured ones on average, and mostly too low.", "formation_energies": "They are VASP's, all raised by 0.08 eV, which is our DFT code's difference from it on single points at a charge of 0, each with its own elements. That is because VASP's PAW files here are lighter. At a charge of +4 the shifted energy still lies about 0.15 eV above our DFT code's."}, "values": {"host_band_gap_in_HSE06_eV": 5.71, "stable_charges": [2, 0], "further_charges_may_be_stable": true, "transition_levels": [{"charges": "+2/0", "above_valence_band_eV": 1.66, "below_conduction_band_eV": 4.05}], "formation_energy_with_fermi_level_at_valence_band_top_eV": {"+2": 3.72, "+1": 5.81, "0": 7.03}, "formation_energy_with_fermi_level_in_mid_gap_eV": 7.03, "growth_for_these_energies": {"favours_the_defect": "most", "chemical_potentials_from_elements_at_0_K_eV": {"Ar": 0.0}, "in_equilibrium_with": ["elemental Ar"]}, "capture_of_a_carrier": {"charge_before": 2, "captures": "electron", "zero_phonon_line_eV": 3.61, "relaxation_energy_eV": null, "mean_phonon_energy_meV": null, "huang_rhys_factor": null, "classical_barrier_to_nonradiative_capture_eV": null, "emission_peak_if_radiative_eV": null, "emission_width_at_300_K_eV": null}}, "bader_charges": {"method": "Bader's partition of r²SCAN's density in our DFT code, on VASP's structures and spins, in units of e. They are usually much smaller than formal charges.", "by_the_cell's_charge": {"+4": {"guest": -0.02, "nearest_neighbours": [{"element": "Hf", "count": 2, "mean_charge": 2.69, "in_the_perfect_crystal": 2.74}, {"element": "Zr", "count": 1, "mean_charge": 2.67, "in_the_perfect_crystal": 2.69}, {"element": "O", "count": 9, "mean_charge": -1.21, "in_the_perfect_crystal": -1.36}]}, "+2": {"guest": -0.03, "nearest_neighbours": [{"element": "Hf", "count": 2, "mean_charge": 2.67, "in_the_perfect_crystal": 2.74}, {"element": "Zr", "count": 1, "mean_charge": 2.65, "in_the_perfect_crystal": 2.69}, {"element": "O", "count": 9, "mean_charge": -1.28, "in_the_perfect_crystal": -1.36}]}, "0": {"guest": -0.04, "nearest_neighbours": [{"element": "Hf", "count": 2, "mean_charge": 2.66, "in_the_perfect_crystal": 2.74}, {"element": "Zr", "count": 1, "mean_charge": 2.67, "in_the_perfect_crystal": 2.69}, {"element": "O", "count": 8, "mean_charge": -1.34, "in_the_perfect_crystal": -1.36}]}, "−1": {"guest": -0.04, "nearest_neighbours": [{"element": "Hf", "count": 2, "mean_charge": 2.53, "in_the_perfect_crystal": 2.74}, {"element": "Zr", "count": 1, "mean_charge": 2.66, "in_the_perfect_crystal": 2.69}, {"element": "O", "count": 8, "mean_charge": -1.35, "in_the_perfect_crystal": -1.36}]}, "−2": {"guest": -0.04, "nearest_neighbours": [{"element": "Hf", "count": 2, "mean_charge": 2.37, "in_the_perfect_crystal": 2.74}, {"element": "Zr", "count": 1, "mean_charge": 2.65, "in_the_perfect_crystal": 2.69}, {"element": "O", "count": 8, "mean_charge": -1.35, "in_the_perfect_crystal": -1.36}]}, "−4": {"guest": -0.06, "nearest_neighbours": [{"element": "Hf", "count": 2, "mean_charge": 2.35, "in_the_perfect_crystal": 2.74}, {"element": "Zr", "count": 1, "mean_charge": 2.64, "in_the_perfect_crystal": 2.69}, {"element": "O", "count": 8, "mean_charge": -1.36, "in_the_perfect_crystal": -1.36}]}}}, "second_code": {"method": "Our DFT code repeated the stable states in r²SCAN as single points on VASP's structures and spins, with its own PAW files and its own energies of the elements. It then searched each for a lower electronic state, with the spin free and the atoms held. The structures, the band edges, any change in a larger supercell and any hydrogen-like estimate are taken from the first calculation, so those aren't checked.", "levels_above_valence_band": {"(+2/0)": {"VASP_eV": 1.66, "dft_eV": 1.67, "difference_as_percent_of_the_gap": 0.3}}, "formation_energy_from_the_elements_in_mid_gap": {"VASP_eV": 6.95, "dft_eV": 7.03, "difference_as_percent": 1.2}, "search_by_charge": {"+4": "It found no state more than 0.05 eV lower.", "+2": "It found no state more than 0.05 eV lower.", "0": "It found no state more than 0.05 eV lower.", "−1": "It found no state more than 0.05 eV lower.", "−2": "It found no state more than 0.05 eV lower.", "−4": "It found no state more than 0.05 eV lower."}}, "g0w0": {"method": "Our DFT code ran G₀W₀ from r²SCAN, without spin–orbit coupling, on the host's own cell, with a k-mesh of 3×3×3, and on the defect's closed shells, with the supercell's 96 sites and one k-point. A closed shell's quasiparticle gives the level with the atoms held, and our own code corrects that for the cell's size, taking its charge as a point. VASP's energy of the relaxation that follows is added where an electron leaves, and subtracted where one arrives. A level that takes several electrons at once is the mean of its steps. These levels weren't converged in the cell's size or checked against measurements, and a d or f level can depend strongly on the functional from which G₀W₀ starts.", "host's_gap_eV": 6.01, "levels": {"(+2/0)": {"r²SCAN's_level_as_percent_of_HSE06's_gap": 29, "no_value_in_G₀W₀": "Some of the charge went to a band."}}}}, "HSE06": {"method": {"name": "HSE06 supercell at one k-point, with the atoms relaxed from where r²SCAN left them after a search in PBEsol, and corrected for its size, with r²SCAN's changes of energy in a larger supercell of 192 atoms", "program": "Our DFT code, after the semilocal runs in VASP 6.6.1, with our own scripts for the search, the relaxations and the size correction", "known_error": "As it's run here, against 9 measured levels of interstitials (all in Si or Ge), this method was 0.13 eV off on average, or 12% of the gap (28% at worst), where guessing mid-gap is 26% off. Any that it didn't find in the gap (2) count as at its edge. That missed our pass mark, since it lacked over a fifth of the levels. It gave no value for 1 more. The tests of the method as it's run here weren't blind: the calculation, and our rules for which values count, were refined after results on those cases had been seen, though nothing was fitted to them."}, "values": {"host_band_gap_eV": 5.74, "stable_charges": null, "transition_levels": [{"charges": "+2/0", "above_valence_band_eV": null, "below_conduction_band_eV": null}, {"charges": "0/-2", "above_valence_band_eV": null, "below_conduction_band_eV": null}, {"charges": "-2/-4", "above_valence_band_eV": null, "below_conduction_band_eV": null}]}}, "DD-RSH-CAM": {"method": {"name": "DD-RSH-CAM supercell at one k-point, with the atoms relaxed from where r²SCAN left them after a search in PBEsol, and corrected for its size, with r²SCAN's changes of energy in a larger supercell of 192 atoms", "program": "Our DFT code, after the semilocal runs in VASP 6.6.1, with our own scripts for the search, the relaxations and the size correction", "known_error": "As it's run here, against 9 measured levels of interstitials (all in Si or Ge), this method was 0.23 eV off on average, or 20% of the gap (54% at worst), and mostly too high, where guessing mid-gap is 26% off. Any that it didn't find in the gap (2) count as at its edge. That missed our pass mark, since it lacked over a fifth of the levels. It gave no value for 1 more. The tests of the method as it's run here weren't blind: the calculation, and our rules for which values count, were refined after results on those cases had been seen, though nothing was fitted to them."}, "values": {"host_band_gap_eV": 6.72, "stable_charges": null, "transition_levels": [{"charges": "+2/0", "above_valence_band_eV": null, "below_conduction_band_eV": null}, {"charges": "0/-2", "above_valence_band_eV": null, "below_conduction_band_eV": null}, {"charges": "-2/-4", "above_valence_band_eV": null, "below_conduction_band_eV": null}]}}}, "agreement": "This defect has settled charges or levels only in r²SCAN, so no other functional confirms them.", "formation_energy_from_the_elements_in_mid_gap": {"about": "The guest comes from its element at 0 K, and any atom that it replaces returns to its own, so no compound limits their chemical potentials. The Fermi level is in the middle of HSE06's gap, and each method has its own lowest charge there. The elements have r²SCAN's structures and magnetic orders in each method, but for weak moments and moves worth under 0.05 eV, and any change that r²SCAN found in a larger supercell is added in each. Unless it's noted otherwise, the r²SCAN and rev-vdW-DF2 values are VASP's, shifted by our DFT code's difference from it on single points in r²SCAN. The HSE06 value comes from the same code and supercells as its levels, with no dispersion forces. The rev-vdW-DF2 value comes from single points in VASP on r²SCAN's structures and spins, at each charge within 0.5 eV of the lowest in r²SCAN. HSE06's and rev-vdW-DF2's formation energies haven't been checked against measurements.", "r²SCAN": {"program": "VASP, shifted towards our DFT code", "charge": 0, "energy_eV": 7.03}, "HSE06": {"program": "our DFT code", "charge": 0, "energy_eV": 7.29, "by_charge_with_fermi_level_at_valence_band_top_eV": {"0": 7.29}}, "rev-vdW-DF2": {"program": "VASP, shifted towards our DFT code", "charge": 0, "energy_eV": 6.7}, "agreement": {"on_the_sign": "they agree", "spread_eV": 0.59, "spread_as_percent_of_the_mean_size": 8}}, "explaining_quantities": {"about": "These are for the first supercell, and the charges that came out stable, except those whose energy is only an estimate. Each functional relaxes from the last one's structure, and stops once it's predicted to gain under 8 meV more (16 in r²SCAN, after its first step), so distances may be a few hundredths of an Å off its own minimum, or still the last one's. One k-point can split bonds that should be equal, by as much as 6% for a soft centre in a narrow gap, and so a splitting of that size doesn't show a real distortion. A guest's move off its site may be false too. Orbitals are Kohn–Sham ones at the supercell's one k-point, which misses the band edges, and count from that functional's own valence-band top with no correction for the cell's charge, so they aren't transition levels. The nearest atoms needn't all be bonded.", "host_band_edges_on_r²SCAN's_structure_with_the_mean_potentials_aligned": {"r²SCAN": {"valence_band_top_eV": 0.0, "conduction_band_bottom_eV": 4.57}, "HSE06": {"valence_band_top_eV": -0.73, "conduction_band_bottom_eV": 4.98}}, "host_static_permittivity_in_r²SCAN_principal_values": [20.5, 24.6, 25.8], "r²SCAN": {"moments_and_shares": "within VASP's atomic spheres", "by_charge": {"+4": {"is_settled": false, "nearest_atoms_Å": {"Hf": [2.46, 2.66], "O": [2.53, 2.55, 2.6, 2.63, 2.73, 2.78, 2.8, 2.89, 3.0], "Zr": [2.69]}, "largest_move_of_a_host_atom_Å": 1.62, "the_cell's_moment_μB": 0, "highest_filled_orbital": {"eV": -0.17, "percent_on_the_guest": 0}, "lowest_empty_orbital": {"eV": 3.35, "percent_on_the_guest": 1}}, "+2": {"nearest_atoms_Å": {"Hf": [2.44, 2.67], "Zr": [2.53], "O": [2.56, 2.56, 2.65, 2.69, 2.71, 2.71, 2.86, 2.89, 2.93]}, "largest_move_of_a_host_atom_Å": 2.35, "the_cell's_moment_μB": 0, "highest_filled_orbital": {"eV": 0.0, "percent_on_the_guest": 0}, "lowest_empty_orbital": {"eV": 4.39, "percent_on_the_guest": 0}}, "0": {"no_atom_moved_in_this_functional": true, "nearest_atoms_Å": {"O": [2.41, 2.41, 2.44, 2.44, 2.75, 2.76, 2.76, 2.8], "Hf": [2.41, 2.57], "Zr": [2.58]}, "largest_move_of_a_host_atom_Å": 1.27, "the_cell's_moment_μB": 0, "highest_filled_orbital": {"eV": 0.15, "percent_on_the_guest": 1}, "lowest_empty_orbital": {"eV": 4.46, "percent_on_the_guest": 0}}, "-1": {"is_settled": false, "nearest_atoms_Å": {"O": [2.43, 2.43, 2.44, 2.47, 2.71, 2.75, 2.76, 2.86], "Hf": [2.45, 2.57], "Zr": [2.61]}, "largest_move_of_a_host_atom_Å": 1.32, "the_cell's_moment_μB": 1, "moment_on_the_guest_μB": 0.0, "highest_filled_orbital": {"eV": 3.34, "percent_on_the_guest": 1}, "lowest_empty_orbital": {"eV": 4.45, "percent_on_the_guest": 0}}, "-2": {"is_settled": false, "nearest_atoms_Å": {"O": [2.41, 2.42, 2.44, 2.51, 2.57, 2.72, 2.79, 2.86], "Hf": [2.45, 2.57], "Zr": [2.58]}, "largest_move_of_a_host_atom_Å": 1.33, "the_cell's_moment_μB": 0, "highest_filled_orbital": {"eV": 3.13, "percent_on_the_guest": 1}, "lowest_empty_orbital": {"eV": 4.49, "percent_on_the_guest": 0}}, "-4": {"is_settled": false, "nearest_atoms_Å": {"O": [2.41, 2.41, 2.51, 2.54, 2.54, 2.74, 2.76, 2.8], "Hf": [2.45, 2.58], "Zr": [2.61]}, "largest_move_of_a_host_atom_Å": 1.27, "the_cell's_moment_μB": 0, "highest_filled_orbital": {"eV": 3.57, "percent_on_the_guest": 0}, "lowest_empty_orbital": {"eV": 4.54, "percent_on_the_guest": 0}}}}, "HSE06": {"moments_and_shares": "Hirshfeld's and Voronoi's, in our DFT code", "by_charge": {"+4": {"is_settled": false, "nearest_atoms_Å": {"Hf": [2.46, 2.67], "O": [2.52, 2.55, 2.6, 2.63, 2.72, 2.77, 2.78, 2.94, 3.05], "Zr": [2.69]}, "largest_move_of_a_host_atom_Å": 1.64, "the_cell's_moment_μB": 0, "highest_filled_orbital": {"eV": -0.16, "percent_on_the_guest": 0}, "lowest_empty_orbital": {"eV": 5.24, "percent_on_the_guest": 3}}, "+2": {"is_settled": false, "nearest_atoms_Å": {"Hf": [2.44, 2.65], "Zr": [2.53], "O": [2.56, 2.58, 2.64, 2.68, 2.7, 2.72, 2.87, 2.89, 2.94]}, "largest_move_of_a_host_atom_Å": 2.4, "the_cell's_moment_μB": 0, "highest_filled_orbital": {"eV": 0.03, "percent_on_the_guest": 0}, "lowest_empty_orbital": {"eV": 5.66, "percent_on_the_guest": 2}}, "0": {"is_settled": false, "nearest_atoms_Å": {"O": [2.41, 2.41, 2.43, 2.44, 2.75, 2.75, 2.76, 2.8], "Hf": [2.41, 2.57], "Zr": [2.58]}, "largest_move_of_a_host_atom_Å": 1.25, "the_cell's_moment_μB": 0, "highest_filled_orbital": {"eV": 0.15, "percent_on_the_guest": 1}, "lowest_empty_orbital": {"eV": 5.65, "percent_on_the_guest": 2}}, "-2": {"is_settled": false, "nearest_atoms_Å": {"O": [2.4, 2.41, 2.45, 2.5, 2.59, 2.72, 2.79, 2.85], "Hf": [2.44, 2.57], "Zr": [2.57]}, "largest_move_of_a_host_atom_Å": 1.31, "the_cell's_moment_μB": 0, "highest_filled_orbital": {"eV": 3.64, "percent_on_the_guest": 1}, "lowest_empty_orbital": {"eV": 5.67, "percent_on_the_guest": 1}}, "-4": {"is_settled": false, "nearest_atoms_Å": {"O": [2.41, 2.41, 2.5, 2.53, 2.55, 2.75, 2.76, 2.79], "Hf": [2.45, 2.58], "Zr": [2.61]}, "largest_move_of_a_host_atom_Å": 1.25, "the_cell's_moment_μB": 0, "highest_filled_orbital": {"eV": 4.08, "percent_on_the_guest": 0}, "lowest_empty_orbital": {"eV": 5.69, "percent_on_the_guest": 0}}}}, "DD-RSH-CAM": {"moments_and_shares": "Hirshfeld's and Voronoi's, in our DFT code", "by_charge": {"+4": {"is_settled": false, "nearest_atoms_Å": {"Hf": [2.47, 2.67], "O": [2.51, 2.55, 2.59, 2.63, 2.71, 2.75, 2.78, 2.93], "Zr": [2.71]}, "largest_move_of_a_host_atom_Å": 1.61, "the_cell's_moment_μB": 0, "highest_filled_orbital": {"eV": -0.16, "percent_on_the_guest": 0}, "lowest_empty_orbital": {"eV": 6.33, "percent_on_the_guest": 4}}, "+2": {"is_settled": false, "nearest_atoms_Å": {"Hf": [2.45, 2.63], "Zr": [2.54], "O": [2.54, 2.59, 2.63, 2.68, 2.7, 2.73, 2.86, 2.89, 2.93]}, "largest_move_of_a_host_atom_Å": 2.41, "the_cell's_moment_μB": 0, "highest_filled_orbital": {"eV": -0.02, "percent_on_the_guest": 0}, "lowest_empty_orbital": {"eV": 6.64, "percent_on_the_guest": 2}}, "0": {"is_settled": false, "nearest_atoms_Å": {"O": [2.41, 2.41, 2.44, 2.45, 2.73, 2.75, 2.76, 2.79], "Hf": [2.42, 2.57], "Zr": [2.56]}, "largest_move_of_a_host_atom_Å": 1.27, "the_cell's_moment_μB": 0, "highest_filled_orbital": {"eV": 0.18, "percent_on_the_guest": 1}, "lowest_empty_orbital": {"eV": 6.65, "percent_on_the_guest": 2}}, "-2": {"is_settled": false, "nearest_atoms_Å": {"O": [2.41, 2.41, 2.46, 2.51, 2.58, 2.73, 2.76, 2.84], "Hf": [2.44, 2.57], "Zr": [2.56]}, "largest_move_of_a_host_atom_Å": 1.34, "the_cell's_moment_μB": 0, "highest_filled_orbital": {"eV": 4.04, "percent_on_the_guest": 1}, "lowest_empty_orbital": {"eV": 6.66, "percent_on_the_guest": 1}}, "-4": {"is_settled": false, "nearest_atoms_Å": {"O": [2.42, 2.42, 2.5, 2.53, 2.54, 2.73, 2.76, 2.8], "Hf": [2.46, 2.57], "Zr": [2.6]}, "largest_move_of_a_host_atom_Å": 1.28, "the_cell's_moment_μB": 0, "highest_filled_orbital": {"eV": 4.43, "percent_on_the_guest": 0}, "lowest_empty_orbital": {"eV": 6.66, "percent_on_the_guest": 0}}}}}, "structure": {"host": {"relaxed_in": "r²SCAN", "relaxed_by": "our DFT code", "cell": {"a": 5.051, "b": 5.078, "c": 5.266, "beta": 90.03}, "sites": [["Hf", "2a", 0.2324, 0, 0.032], ["Zr", "2a", 0.234, 0.501, 0.4687], ["O", "2a", 0.0368, 0.2497, 0.7328], ["O", "2a", 0.0386, 0.7501, 0.7708], ["O", "2a", 0.428, 0.1385, 0.3663], ["O", "2a", 0.4337, 0.6431, 0.1328]], "starting_structure": "an ordered model of a disordered alloy, made by putting other elements into a structure from the Materials Project or the Crystallography Open Database and relaxing it with the learned potential PET-OMat"}, "defect_in_r²SCAN": {"supercell_vectors_Å": [[-0.005, 0.0, 10.532], [10.099, 0.0, 5.265], [-0.002, 10.155, 5.266]], "the_16_nearest_atoms_from_the_guest_by_charge_Å": {"+4, not settled": [["Hf", 2.34, 0.56, -0.54], ["O", -0.04, -1.83, 1.75], ["O", 1.01, 2.34, -0.02], ["O", 1.04, 0.89, -2.21], ["O", -1.83, -0.98, -1.62], ["Hf", -1.1, -2.42, 0.03], ["Zr", -1.0, 0.2, 2.49], ["O", -2.33, -0.95, 1.06], ["O", -1.78, 1.61, -1.42], ["O", -1.97, 1.59, 1.18], ["O", 0.73, -2.54, -1.17], ["O", 2.72, -0.93, 0.86], ["O", 0.81, 1.01, 2.86], ["Hf", -1.07, 3.02, -0.03], ["Hf", -3.18, 0.3, -0.45], ["Zr", -0.82, 0.36, -3.1]], "+2": [["Hf", 2.22, -0.47, -0.91], ["Zr", -1.07, -0.45, 2.24], ["O", 0.69, 2.09, -1.3], ["O", -2.19, 0.93, 0.94], ["O", 0.02, -2.21, 1.46], ["Hf", -1.22, 2.35, -0.36], ["O", 0.98, 0.08, -2.5], ["O", 0.88, -2.28, -1.17], ["O", -1.92, 0.91, -1.69], ["O", 0.73, 0.34, 2.74], ["O", -2.28, -1.62, 0.75], ["O", 2.68, 0.89, 0.75], ["O", -1.84, -1.64, -1.87], ["Hf", -0.88, -2.96, -0.3], ["O", -0.03, 2.81, 1.34], ["O", 2.82, -1.66, 0.65]], "0": [["O", 2.12, -0.13, 1.14], ["O", -1.11, 1.73, 1.27], ["Hf", 0.57, -2.08, -1.08], ["O", -0.51, 1.88, -1.45], ["O", -1.27, -2.08, -0.15], ["Hf", -2.21, 1.2, -0.54], ["Zr", 0.74, 1.0, 2.26], ["O", 2.06, -0.46, -1.76], ["O", -0.28, -0.93, 2.58], ["O", -0.32, -0.94, -2.58], ["O", 1.65, 2.19, 0.55], ["Zr", -1.99, -1.74, 1.83], ["Hf", 3.08, 0.85, -0.45], ["O", -3.16, -0.28, 0.72], ["O", 1.65, -2.82, 0.5], ["Zr", 0.68, 0.92, -3.12]], "-1, not settled": [["O", -2.13, -0.07, -1.16], ["O", 1.26, -2.07, 0.18], ["O", 1.09, 1.76, -1.29], ["Hf", -0.59, -2.08, 1.16], ["O", 0.5, 1.95, 1.43], ["Hf", 2.19, 1.24, 0.52], ["Zr", -0.74, 1.06, -2.27], ["O", 0.34, -0.8, 2.57], ["O", -2.07, -0.4, 1.76], ["O", 0.25, -0.9, -2.59], ["O", -1.66, 2.26, -0.57], ["Zr", 1.96, -1.71, -1.82], ["O", 3.14, -0.25, -0.74], ["Hf", -3.08, 0.9, 0.43], ["O", -1.67, -2.77, -0.54], ["Zr", -0.69, 0.99, 3.09]], "-2, not settled": [["O", -2.14, -0.04, -1.11], ["O", 1.1, 1.75, -1.26], ["O", 1.26, -2.08, 0.27], ["Hf", -0.55, -2.01, 1.28], ["O", 0.47, 1.98, 1.46], ["Hf", 2.17, 1.23, 0.61], ["O", 0.43, -0.54, 2.48], ["Zr", -0.73, 1.08, -2.23], ["O", 0.25, -0.92, -2.55], ["O", -2.07, -0.37, 1.82], ["O", -1.66, 2.28, -0.51], ["Zr", 1.97, -1.71, -1.77], ["O", 3.12, -0.26, -0.72], ["O", -1.67, -2.75, -0.49], ["Hf", -3.1, 0.92, 0.48], ["Zr", -0.69, 1.04, 3.12]], "-4, not settled": [["O", 2.09, -0.15, 1.18], ["O", -1.18, 1.6, 1.36], ["Hf", 0.48, -2.09, -1.19], ["O", -1.34, -2.11, -0.23], ["O", -0.46, -0.65, -2.41], ["O", -0.65, 1.98, -1.45], ["Hf", -2.27, 1.1, -0.5], ["Zr", 0.67, 0.99, 2.32], ["O", 2.05, -0.51, -1.74], ["O", 1.57, 2.18, 0.65], ["O", -0.28, -0.98, 2.6], ["Hf", 3.07, 0.79, -0.37], ["Zr", -2.01, -1.79, 1.85], ["Zr", 0.71, 1.0, -3.03], ["O", 1.64, -2.83, 0.58], ["O", -3.21, -0.37, 0.79]]}}}, "notes": {"on all the methods": ["Where this defect is positive or negative, the Ar atom itself probably stays neutral, and the carriers lie mostly on the host's atoms, so those levels aren't Ar's own. It wasn't tested whether the same distortion would hold them without the Ar, and no barrier to it was calculated.", "Charges from +4 to −4 were calculated, in a supercell of 96 atoms whose images lie 10.5 Å apart. There, at one mean-value k-point, away from Γ, VASP relaxed 283 defect structures with PBEsol, and then, with r²SCAN, the best at each charge that the defect held. A relaxation stops, often at its first step in the second functional, once it is predicted to gain under 4 meV more in the first or 8 meV in the second (16 after its first step), and that gain is counted. One that runs out of steps may have up to 50 meV left. The size correction (after Kumagai and Oba) uses a static permittivity of 20 to 26 by axis. Of the structures in PBEsol, 192 began from random places, at charges of +4, +3, +2, +1, 0, −1, −2 and −4, and 21 of these came to no usable end. An earlier best structure at each such charge was also relaxed further in PBEsol, towards a tolerance of 0.2 meV. Where PBEsol left other forms near the best there, the lowest few were relaxed in r²SCAN too. That stage, with its finds carried to nearby charges, lowered the first supercell's own state by 0.36 eV at +2. Since the first supercell's size can decide between close structures, two more of them, at charges of +4 and −4, were relaxed in r²SCAN in a larger one too. No clearly lower state came of that.", "Only its likeliest places and some random ones were calculated, so a lower one may have been missed.", "A guest that takes a host atom's site, and leaves that atom between the others, can count as this defect too, but the search often misses such forms. The values aren't compared with those of the two as separate defects, which may cost less.", "At a charge of +2 it has in effect taken one O's site in the first supercell, so the atom without a site is the host's.", "Only the nearest neighbours are listed, so longer bonds may be left out.", "Every value leaves out spin–orbit coupling, which in r²SCAN narrows the host's gap by 0.03 eV (1%).", "The host was relaxed with its symmetry kept. On a coarser k-mesh that both codes took, VASP's gap with the supercell's PAW files differs from our DFT code's in HSE06 by −0.027 eV (−0.5%), and in DD-RSH-CAM by −0.045 eV (−0.7%). The conduction-band bottom is set by our DFT code's gap, so depths below it from VASP's cells would change by as much against VASP's own.", "DD-RSH-CAM's share of exact exchange comes from the electronic permittivity in r²SCAN, and wasn't made self-consistent. Fitted to the screening in the random-phase approximation on r²SCAN's bands, its inverse range is 1.51 Å⁻¹.", "The search can still miss a lower structure. In 91 settled defects of a random sample, twelve further random starting structures at each charge that they held lowered the least energy at some Fermi level by over 0.1 eV in 11, in r²SCAN's first supercell. The median of those falls was 0.4 eV (17% of the gap), and the largest 1.9 eV. Counting unstable charges too, 27 of 424 states fell by over 0.1 eV. This record's search had one more round than was tested there, and how often that still misses a structure wasn't measured.", "At a charge of +2, the search's last stage replaced its earlier state, for a gain of under 0.5 eV. That earlier state could still be the lower in a larger supercell or a hybrid.", "To scale any error here, 0.1 eV is 1.8% of this crystal's gap in HSE06. The tests and other runs of ours that the methods' notes cite mostly used earlier builds of the programs."], "on r²SCAN": ["Aligned by the mean electrostatic potential, HSE06's valence-band top lies 0.73 eV below r²SCAN's, and its conduction-band bottom 0.41 eV above r²SCAN's, whose gap is 4.57 eV with the supercell's settings. Unless it is said below, a deep level stays put while those edges move, so its depth changes by that edge's shift.", "With r²SCAN, VASP also relaxed the states that are stable or nearly so in a larger supercell, of 192 atoms whose images lie 14.3 Å apart, and corrected them likewise. That changed their energies by +0.18 eV at +4, +0.03 eV at +3, +0.07 eV at +2, −0.03 eV at +1, −0.10 eV at 0, −0.11 eV at −1, −0.17 eV at −2 and −0.33 eV at −4. The results include those changes, while the structures and the relaxation that follows a capture are the first cell's. Any other charge takes the change of the nearest one that was repeated. Counting from the valence-band top, the first cell alone gave (+4/+2) at 0.41 eV; (+2/0) at 1.74 eV; (0/−1) at 4.85 eV; (−1/−2) at 4.91 eV; (−2/−4) unsettled at 5.47 eV. Not all of that is settled.", "The level (+2/0) takes more than one electron at once (negative U), and there the charge +1 lies 0.44 eV higher.", "At a charge of 0, it has 2 Hf at 2.41 to 2.57 Å, 8 O at 2.41 to 2.80 Å and 1 Zr at 2.58 Å, and one O atom has moved 1.3 Å away from it. At a charge of −1, with one unpaired electron and 77% of the atoms' spin on one Hf and one Zr, it has 8 O at 2.43 to 2.86 Å, 2 Hf at 2.45 to 2.57 Å and 1 Zr at 2.61 Å, and one O atom has moved 1.3 Å away from it. At a charge of +2, it has 2 Hf at 2.44 to 2.67 Å, 1 Zr at 2.53 Å and 9 O at 2.56 to 2.93 Å, and one O atom has moved 2.4 Å away from it, and two O have formed a bond of 1.48 Å. At a charge of −2, it has 8 O at 2.41 to 2.86 Å, 2 Hf at 2.45 to 2.57 Å and 1 Zr at 2.58 Å, and one O atom has moved 1.3 Å away from it. At a charge of +4, it has 2 Hf at 2.46 to 2.66 Å, 9 O at 2.53 to 3.00 Å and 1 Zr at 2.69 Å, and one O atom has moved 1.6 Å away from it, and two O have formed a bond of 1.49 Å.", "At a charge of +2 the defect can capture an electron from the conduction-band bottom, which frees 3.61 eV. The atoms then rearrange, by 20.4 amu^½ Å in mass-weighted distance. An atom moves by 1.5 Å or more, even to the nearest copy of the final structure. Any error in HSE06's gap passes into these energies. This capture is at the level (+2/+1), 2.09 eV above the valence-band top and 3.61 eV below the conduction-band bottom. That isn't among the levels above, since the state at a charge of +1 misses being stable by 0.44 eV where it comes nearest. In that state, with one unpaired electron and 87% of the atoms' spin on two O, it has 8 O at 2.42 to 2.83 Å, 2 Hf at 2.44 to 2.55 Å and 1 Zr at 2.62 Å, and one O atom has moved 1.3 Å away from it. With the atoms held, the captured electron's level lies near its band as the supercell's own run has that, which needn't be at the edge from which these energies count. So it may be mixed with that band's states, which would weaken the forces, and the relaxation energy, the phonons' energy, the Huang–Rhys factor, the barrier and any emission aren't settled. One pair of parabolas doesn't describe so long a move, so the phonons' energy, the Huang–Rhys factor and the barrier can't be trusted. The electron is taken from its band's edge, though by this method it first traps itself in this crystal, by 0.38 eV, which would lower the zero-phonon line by as much. In our tests of an earlier version of this method in GaN, emission peaks were 0.15 to 0.9 eV too low, or 4 to 26% of its gap.", "These further numbers aren't settled. With a calculated band mass of 1.9 free-electron masses, a hydrogen-like model would bind the hole at a charge of −3 by roughly 0.75 eV, though it doesn't hold for so tight an orbit.", "At a charge of +4, but for the move of the valence-band top to HSE06's, holes are bound hardly more deeply than in the perfect crystal, if at all, and may lie on the host. So that charge isn't counted. At a charge of −1, but for the move of the conduction-band bottom to HSE06's, electrons are bound hardly more deeply than in the perfect crystal, if at all, and may lie on the host. So that charge isn't counted. Whether a charge more positive than +2 is stable isn't known, since that turns on an energy that this method can't give. Whether a charge more negative than 0 is stable isn't known, since that turns on an energy that this method can't give.", "These numbers aren't settled, and are only for information. With the Fermi level at the valence-band top, the formation energy came out at 2.99 eV at a charge of +4, 3.42 eV at +3, 11.88 eV at −1, 16.73 eV at −2 and 27.51 eV at −4. Counted from the valence-band top, the runs put the level (+4/+2) at 0.36 eV, the level (0/−1) at 4.84 eV, the level (−1/−2) at 4.85 eV and the level (−2/−4) at 5.39 eV.", "HSE06 often makes so wide a gap too narrow, by a few tenths of an eV or, in the widest, by over 2 eV, so levels may lie further from one edge or both than is given, and one just inside the true gap may be missed. The edges' error also passes into the formation energies of charged states, and of those with a shallow or localised carrier.", "At a charge of +2, some of the holes are in a bond between the host's own O atoms. In r²SCAN the lowest such bond that we found in the perfect crystal, calculated likewise, has its own level (+2/0) 0.51 eV above the valence-band top. To move two of the defect's holes into one far away would cost 2.30 eV at +2.", "The chemical potentials rest on energies at 0 K in r²SCAN, by our DFT code, of the elements, the host and any competing phases, each relaxed within its symmetry and searched for lower magnetic states in small cells. Those phases were picked from lists of known and predicted crystals by earlier calculations and learned potentials' estimates, so one may have been missed. Unmeasured cells that seem to be only the host with a little of the guest weren't counted.", "Between the charges +4 and +2 this Ar's Bader charge changes by only 0.01 e, so the carriers that make that difference probably lie mostly on the host's atoms.", "Between the charges +2 and 0 this Ar's Bader charge changes by only 0.01 e, so the carriers that make that difference probably lie mostly on the host's atoms.", "Between the charges 0 and −1 this Ar's Bader charge changes by only 0.01 e, so the carriers that make that difference probably lie mostly on the host's atoms.", "Between the charges −1 and −2 this Ar's Bader charge changes by only 0.01 e, so the carriers that make that difference probably lie mostly on the host's atoms.", "Between the charges −2 and −4 this Ar's Bader charge changes by only 0.02 e, so the carriers that make that difference probably lie mostly on the host's atoms."], "on HSE06": ["Our DFT code then relaxed the perfect cell and eight of the defect's structures in HSE06, on the same lattice. The perfect cell's atoms moved by up to 0.02 Å, which gained 0.13 eV, and the defect's structures were given the same moves beforehand. The valence-band top and the gap of 5.74 eV are HSE06's by our DFT code for the crystal's own cell, whose atoms were relaxed likewise, but on a k-mesh and with its symmetry kept. That widened the gap by 0.03 eV.", "The study in r²SCAN has these doubts. At a charge of +4, but for the move of the valence-band top to HSE06's, holes are bound hardly more deeply than in the perfect crystal, if at all, and may lie on the host. So that charge isn't counted. At a charge of −1, but for the move of the conduction-band bottom to HSE06's, electrons are bound hardly more deeply than in the perfect crystal, if at all, and may lie on the host. So that charge isn't counted. Whether a charge more positive than +2 is stable isn't known, since that turns on an energy that this method can't give. Whether a charge more negative than 0 is stable isn't known, since that turns on an energy that this method can't give. The hybrid started only from its structures, so a level beside a charge of +4 and −1 isn't settled here either.", "At a charge of +4, some of the holes are in a bond between the host's own O atoms. In HSE06 the lowest such bond that we found in the perfect crystal, calculated likewise, has its own level (+2/0) 0.65 eV above the valence-band top. The defect's state in HSE06 lies 0.24 eV higher than it would with such holes in such bonds far away, so they are taken as the host's, and that method counts no charge from +4 up. Whether a charge more positive than +2 is stable isn't known.", "At each structure's end our DFT code searched for a lower electronic state, with the net spin free. The atoms were held in that search, so it can miss a state that is lower only once they have moved. For the states that count it found none more than 0.03 eV lower.", "With r²SCAN, VASP also relaxed the states that are stable or nearly so in a larger supercell, of 192 atoms whose images lie 14.3 Å apart, and corrected them likewise. That changed their energies by +0.18 eV at +4, +0.03 eV at +3, +0.07 eV at +2, −0.03 eV at +1, −0.10 eV at 0, −0.11 eV at −1, −0.17 eV at −2 and −0.33 eV at −4. HSE06 wasn't run in that cell, and its energies at those charges are given the same changes. Any other charge takes the change of the nearest one that was repeated.", "As the Fermi level rises through the gap, the defect's charge seems to go from +4 to +2, then 0, then −2, then −4. (+4/+2) isn't settled, and came out 0.53 eV above the valence-band top and 5.21 eV below the conduction-band bottom. It takes more than one electron at once, but there the charge +3 lies 0.10 eV higher, so near that a negative U isn't shown. (+2/0) isn't settled, and came out 1.75 eV above the valence-band top and 3.99 eV below the conduction-band bottom. It takes more than one electron at once (negative U), and there the charge +1 lies 0.53 eV higher. (0/−2) isn't settled, and came out 4.92 eV above the valence-band top and 0.81 eV below the conduction-band bottom. It takes more than one electron at once, but there the charge −1 lies 0.02 eV higher, so near that a negative U isn't shown. (−2/−4) isn't settled: at a charge of −3, its hole might trap itself in so polar a crystal, and no distortion that would trap it was calculated. Whatever that state's energy, the charges −2 and −4 cross 5.50 eV above the valence-band top and 0.23 eV below the conduction-band bottom. The charge of −2 may not be stable at all, since the state at a charge of −3 may lie lower.", "Counting from the valence-band top, the study from r²SCAN's energies, in HSE06's gap of 5.71 eV on r²SCAN's structure, has (+4/+2) at 0.36 eV; (+2/0) at 1.66 eV; (0/−1) at 4.84 eV; (−1/−2) at 4.85 eV; (−2/−4) unsettled at 5.39 eV. Not all of that study's levels are settled.", "At a charge of 0, it has 2 Hf at 2.41 to 2.57 Å, 8 O at 2.41 to 2.80 Å and 1 Zr at 2.58 Å, and one O atom has moved 1.2 Å away from it. At a charge of +2, it has 2 Hf at 2.44 to 2.65 Å, 1 Zr at 2.53 Å and 9 O at 2.56 to 2.94 Å, and one O atom has moved 2.4 Å away from it, and two O have formed a bond of 1.42 Å. At a charge of −2, it has 8 O at 2.40 to 2.85 Å, 2 Hf at 2.44 to 2.57 Å and 1 Zr at 2.57 Å, and one O atom has moved 1.3 Å away from it. At a charge of +4, it has 2 Hf at 2.46 to 2.67 Å, 8 O at 2.52 to 2.94 Å and 1 Zr at 2.69 Å, and one O atom has moved 1.6 Å away from it, and two O have formed a bond of 1.43 Å. At a charge of −4, it has 8 O at 2.41 to 2.79 Å, 2 Hf at 2.45 to 2.58 Å and 1 Zr at 2.61 Å, and one O atom has moved 1.3 Å away from it.", "The defect's own relaxation in HSE06 gained 0.07 eV at +4, 0.22 eV at +3, 0.06 eV at +2, 0.02 eV at +1, 0.02 eV at 0, 0.03 eV at −1, 0.03 eV at −2 and 0.05 eV at −4.", "The following capture's numbers are only for information, and aren't settled, since one of its two states isn't counted as stable. At a charge of −2 the defect can capture a hole from the valence-band top, which frees 4.90 eV. The atoms then move, by 4.5 amu^½ Å in mass-weighted distance, and give 1.21 eV to phonons, so the emission peaks at 3.69 eV. Of that relaxation, 0.24 eV is the correction for the cell's size, mostly for the ions' polarisation beyond it. The motion and its forces are only those within the cell. By the forces that set off that motion, the phonons' mean energy is 50 meV, and so the Huang–Rhys factor is 24. That makes the band 0.58 eV wide at half its height in the cold, and 0.67 eV at 300 K. The two states' parabolas cross 2.8 eV up, which is the classical barrier to capture without light. Any error in HSE06's gap passes into these energies. This capture is at the level (−1/−2), 4.90 eV above the valence-band top and 0.83 eV below the conduction-band bottom. That isn't among the levels above, since the state at a charge of −1 misses being stable by 0.02 eV where it comes nearest. In that state, with one unpaired electron and 67% of the atoms' spin on one Zr and one Hf, it has 8 O at 2.41 to 2.85 Å, 2 Hf at 2.44 to 2.57 Å and 1 Zr at 2.60 Å, and one O atom has moved 1.3 Å away from it.", "HSE06 often makes so wide a gap too narrow, by a few tenths of an eV or, in the widest, by over 2 eV, so levels may lie further from one edge or both than is given, and one just inside the true gap may be missed.", "At a charge of +2, some of the holes are in a bond between the host's own O atoms. In HSE06 the lowest such bond that we found in the perfect crystal, calculated likewise, has its own level (+2/0) 0.65 eV above the valence-band top."], "on DD-RSH-CAM": ["Our DFT code then relaxed the perfect cell and eight of the defect's structures in DD-RSH-CAM, on the same lattice. The perfect cell's atoms moved by up to 0.06 Å, which gained 0.25 eV, and the defect's structures were given the same moves beforehand. The valence-band top and the gap of 6.72 eV are DD-RSH-CAM's by our DFT code for the crystal's own cell, whose atoms were relaxed likewise, but on a k-mesh and with its symmetry kept. That widened the gap by 0.06 eV. DD-RSH-CAM's share of exact exchange falls from 100% at short range to 20% at long range, which is the inverse of the crystal's electronic permittivity, and is half way between at 0.3 Å. Where a band edge is made of d levels whose shell isn't full, DD-RSH-CAM's gap can be far too wide: by 1 to 3 eV in the monoxides from MnO to NiO (Liu et al., 2020, J. Phys.: Condens. Matter 32, 015502). In our tests it is 0.7 eV too wide in TiO₂, whose shell is empty, and in LiCoO₂, whose cobalt has no moment, it is 6.5 eV where HSE06 gives 4.2.", "The study in r²SCAN has these doubts. At a charge of +4, but for the move of the valence-band top to HSE06's, holes are bound hardly more deeply than in the perfect crystal, if at all, and may lie on the host. So that charge isn't counted. At a charge of −1, but for the move of the conduction-band bottom to HSE06's, electrons are bound hardly more deeply than in the perfect crystal, if at all, and may lie on the host. So that charge isn't counted. Whether a charge more positive than +2 is stable isn't known, since that turns on an energy that this method can't give. Whether a charge more negative than 0 is stable isn't known, since that turns on an energy that this method can't give. The hybrid started only from its structures, so a level beside a charge of +4 and −1 isn't settled here either.", "At a charge of +4, some of the holes are in a bond between the host's own O atoms. In DD-RSH-CAM the lowest such bond that we found in the perfect crystal, calculated likewise, has its own level (+2/0) 1.34 eV above the valence-band top. The defect's state in DD-RSH-CAM lies 0.32 eV higher than it would with such holes in such bonds far away, so they are taken as the host's, and that method counts no charge from +4 up. Whether a charge more positive than +2 is stable isn't known.", "At each structure's end our DFT code searched for a lower electronic state, with the net spin free. The atoms were held in that search, so it can miss a state that is lower only once they have moved. For the states that count it found none more than 0.03 eV lower.", "With r²SCAN, VASP also relaxed the states that are stable or nearly so in a larger supercell, of 192 atoms whose images lie 14.3 Å apart, and corrected them likewise. That changed their energies by +0.18 eV at +4, +0.03 eV at +3, +0.07 eV at +2, −0.03 eV at +1, −0.10 eV at 0, −0.11 eV at −1, −0.17 eV at −2 and −0.33 eV at −4. DD-RSH-CAM wasn't run in that cell, and its energies at those charges are given the same changes. Any other charge takes the change of the nearest one that was repeated.", "As the Fermi level rises through the gap, the defect's charge seems to go from +4 to +2, then 0, then −2, then −4. (+4/+2) isn't settled, and came out 1.18 eV above the valence-band top and 5.54 eV below the conduction-band bottom. It takes more than one electron at once, but there the charge +3 lies 0.06 eV higher, so near that a negative U isn't shown. (+2/0) isn't settled, and came out 2.43 eV above the valence-band top and 4.29 eV below the conduction-band bottom. It takes more than one electron at once (negative U), and there the charge +1 lies 0.44 eV higher. (0/−2) isn't settled, and came out 5.61 eV above the valence-band top and 1.11 eV below the conduction-band bottom. It takes more than one electron at once, but there the charge −1 lies 0.03 eV higher, so near that a negative U isn't shown. (−2/−4) isn't settled: at a charge of −3, its hole might trap itself in so polar a crystal, and no distortion that would trap it was calculated. Whatever that state's energy, the charges −2 and −4 cross 6.17 eV above the valence-band top and 0.56 eV below the conduction-band bottom. The charge of −2 may not be stable at all, since the state at a charge of −3 may lie lower.", "Counting from the valence-band top, the study from r²SCAN's energies, in HSE06's gap of 5.7 eV, has (+4/+2) at 0.36 eV; (+2/0) at 1.66 eV; (0/−1) at 4.84 eV; (−1/−2) at 4.85 eV; (−2/−4) unsettled at 5.39 eV. That puts (+4/+2) 5.34 eV, (+2/0) 4.05 eV, (0/−1) 0.86 eV and (−1/−2) 0.85 eV below HSE06's conduction-band bottom. Not all of that study's levels are settled.", "At a charge of 0, it has 8 O at 2.41 to 2.79 Å, 2 Hf at 2.42 to 2.57 Å and 1 Zr at 2.56 Å, and one O atom has moved 1.3 Å away from it. At a charge of +2, it has 2 Hf at 2.45 to 2.63 Å, 1 Zr at 2.54 Å and 9 O at 2.54 to 2.93 Å, and one O atom has moved 2.4 Å away from it, and two O have formed a bond of 1.41 Å. At a charge of −2, it has 8 O at 2.41 to 2.84 Å, 2 Hf at 2.44 to 2.57 Å and 1 Zr at 2.56 Å, and one O atom has moved 1.3 Å away from it. At a charge of +4, it has 2 Hf at 2.47 to 2.67 Å, 8 O at 2.51 to 2.93 Å and 1 Zr at 2.71 Å, and one O atom has moved 1.6 Å away from it, and two O have formed a bond of 1.42 Å. At a charge of −4, it has 8 O at 2.42 to 2.80 Å, 2 Hf at 2.46 to 2.57 Å and 1 Zr at 2.60 Å, and one O atom has moved 1.3 Å away from it.", "The defect's own relaxation in DD-RSH-CAM gained 0.20 eV at +4, 0.35 eV at +3, 0.12 eV at +2, 0.06 eV at +1, 0.06 eV at 0, 0.08 eV at −1, 0.11 eV at −2 and 0.15 eV at −4.", "The following capture's numbers are only for information, and aren't settled, since one of its two states isn't counted as stable. At a charge of +2 the defect can capture an electron from the conduction-band bottom, which frees 3.85 eV. Its luminescence isn't settled, since a carrier has a wide orbital, which in so small a cell gains too much by exchange with itself, so these numbers are only for information. The atoms then rearrange, by 20.5 amu^½ Å in mass-weighted distance, and give 3.37 eV to phonons, so the emission peaks at 0.49 eV. Of that relaxation, 0.25 eV is the correction for the cell's size, mostly for the ions' polarisation beyond it. The motion and its forces are only those within the cell. An atom moves by 1.5 Å or more, even to the nearest copy of the final structure. By the forces that set off that motion, the phonons' mean energy is 10 meV, and so the Huang–Rhys factor is 328. That makes the band 0.44 eV wide at half its height in the cold, and 0.99 eV at 300 K. The two states' parabolas cross 0.02 eV up, which is the classical barrier to capture without light. Any error in DD-RSH-CAM's gap passes into these energies. This capture is at the level (+2/+1), 2.87 eV above the valence-band top and 3.85 eV below the conduction-band bottom. That isn't among the levels above, since the state at a charge of +1 misses being stable by 0.44 eV where it comes nearest. In that state, with one unpaired electron and 91% of the atoms' spin on two O, it has 8 O at 2.41 to 2.81 Å, 2 Hf at 2.45 to 2.55 Å and 1 Zr at 2.60 Å, and one O atom has moved 1.3 Å away from it.", "At a charge of +2, some of the holes are in a bond between the host's own O atoms. In DD-RSH-CAM the lowest such bond that we found in the perfect crystal, calculated likewise, has its own level (+2/0) 1.34 eV above the valence-band top."]}, "run_times": ["HSE06 single point, with a search for lower states, in our DFT code, 2 runs (96 to 97 atoms): 774 to 1,227 s each on 8 vCPUs (AMD EPYC, Intel Xeon).", "HSE06 relaxation, with a search for lower states, in our DFT code, 9 runs (96 to 97 atoms): 505 to 8,207 s each on 8 vCPUs (AMD EPYC, Intel Xeon).", "HSE06 band edges of the host in our DFT code (12 atoms): 17 s on 16 vCPUs (AMD EPYC).", "HSE06 relaxation of the host's own cell in our DFT code (12 atoms): 60 s on 8 vCPUs (Intel Xeon).", "HSE06 band edges of the host in our DFT code (12 atoms): 54 s on 8 vCPUs (Intel Xeon).", "DD-RSH-CAM single point, with a search for lower states, in our DFT code, 2 runs (96 to 97 atoms): 1,252 to 3,038 s each on 8 vCPUs (AMD EPYC, Intel Xeon).", "DD-RSH-CAM relaxation, with a search for lower states, in our DFT code, 10 runs (96 to 97 atoms): 1,147 to 12,435 s each on 8 vCPUs (AMD EPYC, Intel Xeon).", "DD-RSH-CAM band edges of the host in our DFT code (12 atoms): 31 s on 16 vCPUs (AMD EPYC).", "DD-RSH-CAM relaxation of the host's own cell in our DFT code (12 atoms): 119 s on 8 vCPUs (AMD EPYC).", "DD-RSH-CAM band edges of the host in our DFT code (12 atoms): 67 s on 8 vCPUs (AMD EPYC).", "HSE06 single point of a reference in our DFT code (1 atoms): 6 s on 8 vCPUs (AMD EPYC).", "r²SCAN single point, with a search for lower states, in our DFT code, 7 runs (96 to 97 atoms): 56 to 356 s each on 8 vCPUs (AMD EPYC, Intel Xeon).", "r²SCAN single point of a reference in our DFT code (1 atoms): 6 s on 8 vCPUs (Intel Xeon).", "G₀W₀ of the host in our DFT code (12 atoms): 27 s on 16 vCPUs (AMD EPYC).", "G₀W₀ of a doped supercell in our DFT code, 4 runs (97 atoms): 119 to 262 s each on 16 vCPUs (AMD EPYC, Intel Xeon)."]}